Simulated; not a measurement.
{"series": "Core levels of the products of the adsorption of SiMeCl3 on bare oxides", "what_changes": "the oxide", "about": "These values are gathered from the members' own records, and the series may have further members that aren't given here. A pair of members is compared in the methods that have both. The methods disagree on it if two put it in opposite orders, each by more than any stated margin, and it's otherwise too close to tell if one is within that margin. Signs are counted likewise. A percentage is null where the mean size is within the margin. Agreement between methods doesn't show that they're right.", "quantities": [{"quantity": "Si 2p3/2 binding energy from the clean face's vacuum level, in eV", "methods_and_checks": ["Plane-wave PAW DFT in VASP 6.6.1, as the difference of total energies with and without a core hole, corrected on a surface for the hole's periodic images. Each functional takes the same structure, which r²SCAN+rVV10 in our DFT code relaxed, mostly from a learned potential's proposal. Each element's binding energies are tied to one measured line, so the functionals' agreement on their size shows little, and it's their changes between members that test them. The runs have a frozen core, and on our test molecules r²SCAN's 2p shifts of Al, Si, P and S were on average 6 to 7% larger than all-electron PySCF's, by up to 0.6 eV, and some metals' were off by as large a share or more. A small shift whose initial- and final-state parts nearly cancel can be off by a larger one. A member with unlike atoms of an element gives the sort that its note names. Unless the quantity names an element, that atom can be of another element from one member to the next, as the one that binds comes first. Outside metals each face has its own zero, its vacuum level, so a change of binding energy between faces includes that of their potentials, and spectra wouldn't show it as it stands. Members can differ in their site and coverage, and their own records have the known errors."], "members": [{"member": "bare α-Al₂O₃(0001)", "note": "2p3/2 of Si in CH3Cl2Si, bonded to C and 2 Cl, and to O of the surface; its sort is unchecked against measurements", "r²SCAN": 108.05, "HSE06": 108.1, "PBEsol": 107.9}, {"member": "bare monoclinic ZrO₂(-111)", "note": "2p3/2 of Si in CH3Cl2Si, bonded to C and 2 Cl, and to O of the surface; its sort is unchecked against measurements", "r²SCAN": 108.03, "HSE06": 108.14, "PBEsol": 107.87}, {"member": "bare monoclinic HfO₂(-111)", "note": "2p3/2 of Si in CH3Cl2Si, bonded to C and 2 Cl, and to O of the surface; its sort is unchecked against measurements", "r²SCAN": 108.26, "HSE06": 108.36, "PBEsol": 108.09}], "agreement": {"margin": 0.1, "all methods": {"on_each_member's_sign": {"agree": 3, "disagree": 0}, "on_each_pair's_order": {"agree": 2, "disagree": 0, "too_close_to_tell": 1}}, "HSE06 against r²SCAN": {"on_each_member's_sign": {"agree": 3, "disagree": 0}, "on_each_pair's_order": {"agree": 2, "disagree": 0, "too_close_to_tell": 1}, "mean_difference": 0.0867, "mean_absolute_difference_as_percent_of_the_mean_size": 0.1, "mean_absolute_difference_in_changes_between_members_as_percent_of_their_mean_size": 26.1}, "PBEsol against r²SCAN": {"on_each_member's_sign": {"agree": 3, "disagree": 0}, "on_each_pair's_order": {"agree": 2, "disagree": 0, "too_close_to_tell": 1}, "mean_difference": -0.16, "mean_absolute_difference_as_percent_of_the_mean_size": 0.1, "mean_absolute_difference_in_changes_between_members_as_percent_of_their_mean_size": 8.7}}}, {"quantity": "shift from free SiMeCl3's Si bonded to C and 3 Cl, in eV", "methods_and_checks": ["Plane-wave PAW DFT in VASP 6.6.1, as the difference of total energies with and without a core hole, corrected on a surface for the hole's periodic images. Each functional takes the same structure, which r²SCAN+rVV10 in our DFT code relaxed, mostly from a learned potential's proposal. Each element's binding energies are tied to one measured line, so the functionals' agreement on their size shows little, and it's their changes between members that test them. The runs have a frozen core, and on our test molecules r²SCAN's 2p shifts of Al, Si, P and S were on average 6 to 7% larger than all-electron PySCF's, by up to 0.6 eV, and some metals' were off by as large a share or more. A small shift whose initial- and final-state parts nearly cancel can be off by a larger one. A member with unlike atoms of an element gives the sort that its note names. Unless the quantity names an element, that atom can be of another element from one member to the next, as the one that binds comes first. Outside metals each face has its own zero, its vacuum level, so a change of binding energy between faces includes that of their potentials, and spectra wouldn't show it as it stands. Members can differ in their site and coverage, and their own records have the known errors."], "members": [{"member": "bare α-Al₂O₃(0001)", "note": "2p3/2 of Si in CH3Cl2Si, bonded to C and 2 Cl, and to O of the surface; counted from free SiMeCl3's Si bonded to C and 3 Cl; its sort is unchecked against measurements", "r²SCAN": -1.1, "HSE06": -1.12, "PBEsol": -1.11}, {"member": "bare monoclinic ZrO₂(-111)", "note": "2p3/2 of Si in CH3Cl2Si, bonded to C and 2 Cl, and to O of the surface; counted from free SiMeCl3's Si bonded to C and 3 Cl; its sort is unchecked against measurements", "r²SCAN": -1.13, "HSE06": -1.08, "PBEsol": -1.14}, {"member": "bare monoclinic HfO₂(-111)", "note": "2p3/2 of Si in CH3Cl2Si, bonded to C and 2 Cl, and to O of the surface; counted from free SiMeCl3's Si bonded to C and 3 Cl; its sort is unchecked against measurements", "r²SCAN": -0.89, "HSE06": -0.86, "PBEsol": -0.92}], "agreement": {"margin": 0.1, "all methods": {"on_each_member's_sign": {"agree": 3, "disagree": 0}, "on_each_pair's_order": {"agree": 2, "disagree": 0, "too_close_to_tell": 1}}, "HSE06 against r²SCAN": {"on_each_member's_sign": {"agree": 3, "disagree": 0}, "on_each_pair's_order": {"agree": 2, "disagree": 0, "too_close_to_tell": 1}, "mean_difference": 0.02, "mean_absolute_difference_as_percent_of_the_mean_size": 3.2, "mean_absolute_difference_in_changes_between_members_as_percent_of_their_mean_size": 29.2}, "PBEsol against r²SCAN": {"on_each_member's_sign": {"agree": 3, "disagree": 0}, "on_each_pair's_order": {"agree": 2, "disagree": 0, "too_close_to_tell": 1}, "mean_difference": -0.0167, "mean_absolute_difference_as_percent_of_the_mean_size": 1.6, "mean_absolute_difference_in_changes_between_members_as_percent_of_their_mean_size": 8.3}}}, {"quantity": "Cl 2p3/2 binding energy from the clean face's vacuum level, in eV", "methods_and_checks": ["Plane-wave PAW DFT in VASP 6.6.1, as the difference of total energies with and without a core hole, corrected on a surface for the hole's periodic images. Each functional takes the same structure, which r²SCAN+rVV10 in our DFT code relaxed, mostly from a learned potential's proposal. Each element's binding energies are tied to one measured line, so the functionals' agreement on their size shows little, and it's their changes between members that test them. The runs have a frozen core, and on our test molecules r²SCAN's 2p shifts of Al, Si, P and S were on average 6 to 7% larger than all-electron PySCF's, by up to 0.6 eV, and some metals' were off by as large a share or more. A small shift whose initial- and final-state parts nearly cancel can be off by a larger one. A member with unlike atoms of an element gives the sort that its note names. Unless the quantity names an element, that atom can be of another element from one member to the next, as the one that binds comes first. Outside metals each face has its own zero, its vacuum level, so a change of binding energy between faces includes that of their potentials, and spectra wouldn't show it as it stands. Members can differ in their site and coverage, and their own records have the known errors."], "members": [{"member": "bare α-Al₂O₃(0001)", "note": "2p3/2 of Cl in CH3Cl2Si, bonded to Si, and to Al of the surface; its sort is unchecked against measurements", "r²SCAN": 205.61, "HSE06": 205.59, "PBEsol": 205.58}, {"member": "bare monoclinic ZrO₂(-111)", "note": "2p3/2 of Cl, bonded to 2 Zr of the surface; its sort is unchecked against measurements", "r²SCAN": 203.34, "HSE06": 203.36, "PBEsol": 203.41}, {"member": "bare monoclinic HfO₂(-111)", "note": "2p3/2 of Cl, bonded to 2 Hf of the surface; its sort is unchecked against measurements", "r²SCAN": 203.58, "HSE06": 203.58, "PBEsol": 203.64}], "agreement": {"margin": 0.1, "all methods": {"on_each_member's_sign": {"agree": 3, "disagree": 0}, "on_each_pair's_order": {"agree": 3, "disagree": 0}}, "HSE06 against r²SCAN": {"on_each_member's_sign": {"agree": 3, "disagree": 0}, "on_each_pair's_order": {"agree": 3, "disagree": 0}, "mean_difference": 0.0, "mean_absolute_difference_as_percent_of_the_mean_size": 0.0, "mean_absolute_difference_in_changes_between_members_as_percent_of_their_mean_size": 1.8}, "PBEsol against r²SCAN": {"on_each_member's_sign": {"agree": 3, "disagree": 0}, "on_each_pair's_order": {"agree": 3, "disagree": 0}, "mean_difference": 0.0333, "mean_absolute_difference_as_percent_of_the_mean_size": 0.0, "mean_absolute_difference_in_changes_between_members_as_percent_of_their_mean_size": 4.4}}}, {"quantity": "shift from free SiMeCl3's Cl bonded to Si, in eV", "methods_and_checks": ["Plane-wave PAW DFT in VASP 6.6.1, as the difference of total energies with and without a core hole, corrected on a surface for the hole's periodic images. Each functional takes the same structure, which r²SCAN+rVV10 in our DFT code relaxed, mostly from a learned potential's proposal. Each element's binding energies are tied to one measured line, so the functionals' agreement on their size shows little, and it's their changes between members that test them. The runs have a frozen core, and on our test molecules r²SCAN's 2p shifts of Al, Si, P and S were on average 6 to 7% larger than all-electron PySCF's, by up to 0.6 eV, and some metals' were off by as large a share or more. A small shift whose initial- and final-state parts nearly cancel can be off by a larger one. A member with unlike atoms of an element gives the sort that its note names. Unless the quantity names an element, that atom can be of another element from one member to the next, as the one that binds comes first. Outside metals each face has its own zero, its vacuum level, so a change of binding energy between faces includes that of their potentials, and spectra wouldn't show it as it stands. Members can differ in their site and coverage, and their own records have the known errors."], "members": [{"member": "bare α-Al₂O₃(0001)", "note": "2p3/2 of Cl in CH3Cl2Si, bonded to Si, and to Al of the surface; counted from free SiMeCl3's Cl bonded to Si; its sort is unchecked against measurements", "r²SCAN": -0.66, "HSE06": -0.68, "PBEsol": -0.68}, {"member": "bare monoclinic ZrO₂(-111)", "note": "2p3/2 of Cl, bonded to 2 Zr of the surface; counted from free SiMeCl3's Cl bonded to Si; its sort is unchecked against measurements", "r²SCAN": -2.94, "HSE06": -2.91, "PBEsol": -2.85}, {"member": "bare monoclinic HfO₂(-111)", "note": "2p3/2 of Cl, bonded to 2 Hf of the surface; counted from free SiMeCl3's Cl bonded to Si; its sort is unchecked against measurements", "r²SCAN": -2.7, "HSE06": -2.7, "PBEsol": -2.62}], "agreement": {"margin": 0.1, "all methods": {"on_each_member's_sign": {"agree": 3, "disagree": 0}, "on_each_pair's_order": {"agree": 3, "disagree": 0}}, "HSE06 against r²SCAN": {"on_each_member's_sign": {"agree": 3, "disagree": 0}, "on_each_pair's_order": {"agree": 3, "disagree": 0}, "mean_difference": 0.00333, "mean_absolute_difference_as_percent_of_the_mean_size": 0.8, "mean_absolute_difference_in_changes_between_members_as_percent_of_their_mean_size": 2.2}, "PBEsol against r²SCAN": {"on_each_member's_sign": {"agree": 3, "disagree": 0}, "on_each_pair's_order": {"agree": 3, "disagree": 0}, "mean_difference": 0.05, "mean_absolute_difference_as_percent_of_the_mean_size": 3.0, "mean_absolute_difference_in_changes_between_members_as_percent_of_their_mean_size": 4.8}}}, {"quantity": "C 1s binding energy from the clean face's vacuum level, in eV", "methods_and_checks": ["Plane-wave PAW DFT in VASP 6.6.1, as the difference of total energies with and without a core hole, corrected on a surface for the hole's periodic images. Each functional takes the same structure, which r²SCAN+rVV10 in our DFT code relaxed, mostly from a learned potential's proposal. Each element's binding energies are tied to one measured line, so the functionals' agreement on their size shows little, and it's their changes between members that test them. The runs have a frozen core, and on our test molecules r²SCAN's 2p shifts of Al, Si, P and S were on average 6 to 7% larger than all-electron PySCF's, by up to 0.6 eV, and some metals' were off by as large a share or more. A small shift whose initial- and final-state parts nearly cancel can be off by a larger one. A member with unlike atoms of an element gives the sort that its note names. Unless the quantity names an element, that atom can be of another element from one member to the next, as the one that binds comes first. Outside metals each face has its own zero, its vacuum level, so a change of binding energy between faces includes that of their potentials, and spectra wouldn't show it as it stands. Members can differ in their site and coverage, and their own records have the known errors."], "members": [{"member": "bare α-Al₂O₃(0001)", "note": "1s of C in CH3Cl2Si, bonded to 3 H and Si; its sort is unchecked against measurements", "r²SCAN": 289.01, "HSE06": 289.03, "PBEsol": 289.08}, {"member": "bare monoclinic ZrO₂(-111)", "note": "1s of C in CH3Cl2Si, bonded to 3 H and Si; its sort is unchecked against measurements", "r²SCAN": 289.95, "HSE06": 290.03, "PBEsol": 289.99}, {"member": "bare monoclinic HfO₂(-111)", "note": "1s of C in CH3Cl2Si, bonded to 3 H and Si; its sort is unchecked against measurements", "r²SCAN": 290.14, "HSE06": 290.2, "PBEsol": 290.17}], "agreement": {"margin": 0.1, "all methods": {"on_each_member's_sign": {"agree": 3, "disagree": 0}, "on_each_pair's_order": {"agree": 3, "disagree": 0}}, "HSE06 against r²SCAN": {"on_each_member's_sign": {"agree": 3, "disagree": 0}, "on_each_pair's_order": {"agree": 3, "disagree": 0}, "mean_difference": 0.0533, "mean_absolute_difference_as_percent_of_the_mean_size": 0.0, "mean_absolute_difference_in_changes_between_members_as_percent_of_their_mean_size": 5.3}, "PBEsol against r²SCAN": {"on_each_member's_sign": {"agree": 3, "disagree": 0}, "on_each_pair's_order": {"agree": 3, "disagree": 0}, "mean_difference": 0.0467, "mean_absolute_difference_as_percent_of_the_mean_size": 0.0, "mean_absolute_difference_in_changes_between_members_as_percent_of_their_mean_size": 3.5}}}, {"quantity": "shift from free SiMeCl3's C bonded to 3 H and Si, in eV", "methods_and_checks": ["Plane-wave PAW DFT in VASP 6.6.1, as the difference of total energies with and without a core hole, corrected on a surface for the hole's periodic images. Each functional takes the same structure, which r²SCAN+rVV10 in our DFT code relaxed, mostly from a learned potential's proposal. Each element's binding energies are tied to one measured line, so the functionals' agreement on their size shows little, and it's their changes between members that test them. The runs have a frozen core, and on our test molecules r²SCAN's 2p shifts of Al, Si, P and S were on average 6 to 7% larger than all-electron PySCF's, by up to 0.6 eV, and some metals' were off by as large a share or more. A small shift whose initial- and final-state parts nearly cancel can be off by a larger one. A member with unlike atoms of an element gives the sort that its note names. Unless the quantity names an element, that atom can be of another element from one member to the next, as the one that binds comes first. Outside metals each face has its own zero, its vacuum level, so a change of binding energy between faces includes that of their potentials, and spectra wouldn't show it as it stands. Members can differ in their site and coverage, and their own records have the known errors."], "members": [{"member": "bare α-Al₂O₃(0001)", "note": "1s of C in CH3Cl2Si, bonded to 3 H and Si; counted from free SiMeCl3's C bonded to 3 H and Si; its sort is unchecked against measurements", "r²SCAN": -1.88, "HSE06": -1.9, "PBEsol": -1.85}, {"member": "bare monoclinic ZrO₂(-111)", "note": "1s of C in CH3Cl2Si, bonded to 3 H and Si; counted from free SiMeCl3's C bonded to 3 H and Si; its sort is unchecked against measurements", "r²SCAN": -0.94, "HSE06": -0.9, "PBEsol": -0.94}, {"member": "bare monoclinic HfO₂(-111)", "note": "1s of C in CH3Cl2Si, bonded to 3 H and Si; counted from free SiMeCl3's C bonded to 3 H and Si; its sort is unchecked against measurements", "r²SCAN": -0.75, "HSE06": -0.73, "PBEsol": -0.76}], "agreement": {"margin": 0.1, "all methods": {"on_each_member's_sign": {"agree": 3, "disagree": 0}, "on_each_pair's_order": {"agree": 3, "disagree": 0}}, "HSE06 against r²SCAN": {"on_each_member's_sign": {"agree": 3, "disagree": 0}, "on_each_pair's_order": {"agree": 3, "disagree": 0}, "mean_difference": 0.0133, "mean_absolute_difference_as_percent_of_the_mean_size": 2.2, "mean_absolute_difference_in_changes_between_members_as_percent_of_their_mean_size": 5.3}, "PBEsol against r²SCAN": {"on_each_member's_sign": {"agree": 3, "disagree": 0}, "on_each_pair's_order": {"agree": 3, "disagree": 0}, "mean_difference": 0.00667, "mean_absolute_difference_as_percent_of_the_mean_size": 1.1, "mean_absolute_difference_in_changes_between_members_as_percent_of_their_mean_size": 3.5}}}, {"quantity": "shift from the substrate's own line, of a surface atom that the species has changed, in eV", "methods_and_checks": ["Plane-wave PAW DFT in VASP 6.6.1, as the difference of total energies with and without a core hole, corrected on a surface for the hole's periodic images. Each functional takes the same structure, which r²SCAN+rVV10 in our DFT code relaxed, mostly from a learned potential's proposal. Each element's binding energies are tied to one measured line, so the functionals' agreement on their size shows little, and it's their changes between members that test them. The runs have a frozen core, and on our test molecules r²SCAN's 2p shifts of Al, Si, P and S were on average 6 to 7% larger than all-electron PySCF's, by up to 0.6 eV, and some metals' were off by as large a share or more. A small shift whose initial- and final-state parts nearly cancel can be off by a larger one. A member with unlike atoms of an element gives the sort that its note names. Unless the quantity names an element, that atom can be of another element from one member to the next, as the one that binds comes first. Outside metals each face has its own zero, its vacuum level, so a change of binding energy between faces includes that of their potentials, and spectra wouldn't show it as it stands. Members can differ in their site and coverage, and their own records have the known errors."], "members": [{"member": "bare α-Al₂O₃(0001)", "note": "1s of surface O bonded to 2 Al, and to Si of the species; its sort is unchecked against measurements", "r²SCAN": 1.99, "HSE06": 2.01, "PBEsol": 1.9}, {"member": "bare monoclinic ZrO₂(-111)", "note": "3d5/2 of surface Zr bonded to 6 O, and to Cl of the species; its sort is unchecked against measurements", "r²SCAN": 0.08, "HSE06": 0.08, "PBEsol": 0.07}, {"member": "bare monoclinic HfO₂(-111)", "note": "4f7/2 of surface Hf bonded to 6 O, and to Cl of the species; its sort is unchecked against measurements", "r²SCAN": 0.14, "HSE06": 0.15, "PBEsol": 0.13}], "agreement": {"margin": 0.1, "all methods": {"on_each_member's_sign": {"agree": 2, "disagree": 0, "too_close_to_tell": 1}, "on_each_pair's_order": {"agree": 2, "disagree": 0, "too_close_to_tell": 1}}, "HSE06 against r²SCAN": {"on_each_member's_sign": {"agree": 2, "disagree": 0, "too_close_to_tell": 1}, "on_each_pair's_order": {"agree": 2, "disagree": 0, "too_close_to_tell": 1}, "mean_difference": 0.01, "mean_absolute_difference_as_percent_of_the_mean_size": 1.4, "mean_absolute_difference_in_changes_between_members_as_percent_of_their_mean_size": 1.0}, "PBEsol against r²SCAN": {"on_each_member's_sign": {"agree": 2, "disagree": 0, "too_close_to_tell": 1}, "on_each_pair's_order": {"agree": 2, "disagree": 0, "too_close_to_tell": 1}, "mean_difference": -0.0367, "mean_absolute_difference_as_percent_of_the_mean_size": 5.0, "mean_absolute_difference_in_changes_between_members_as_percent_of_their_mean_size": 4.2}}}]}